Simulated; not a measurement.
{"formula": "ScCoAsH", "space_group": "P4/nmm", "property": "band gap", "method": {"name": "HSE06, without phonons or spin–orbit coupling", "program": "dft", "known_error": "In our tests HSE06 closed several narrow gaps, of up to 0.3 eV, and an optical one of 0.75 eV. A zero can also be false where the real crystal has a lower symmetry."}, "notes": ["The run keeps the crystal's symmetry, so it could miss a gap that needs orbitals or charges to order.", "The remaining notes are on the crystal's structure and ground state.", "r²SCAN can give a metal moments that are too large, or that the real one lacks, and can choose the wrong order.", "r²SCAN puts the magnetic metals Cr, Fe and Co too low in energy beside many of their compounds, so this crystal's energy above the hull may be too high."], "caution": "Some of these results are doubtful; see the notes after them.", "values": {"band_gap_eV": 0.0, "sizes_of_the_largest_moments_within_atomic_spheres_μB": {"Co": 1.11}}, "structure": {"origin_choice": 2, "cell": {"a": 3.762, "c": 6.862}, "sites": [["Sc", "2c", 0.25, 0.25, 0.3436], ["Co", "2a", 0.75, 0.25, 0], ["As", "2c", 0.25, 0.25, 0.8081], ["H", "2b", 0.75, 0.25, 0.5]], "relaxed_in": "r²SCAN", "starting_structure": "a calculated one, made by putting other elements into a structure from the Materials Project or the Crystallography Open Database and relaxing it with the learned potential PET-OMat"}, "ground_state": {"method": "r²SCAN", "program": "dft", "energy_above_hull_meV_per_atom": 84, "band_gap_eV": 0.0, "magnetic_order": "ferromagnetic", "kind_of_order_is_decided_in_this_method": false}, "notes_on_the_results": {"notes": ["Neither spin has a gap at the Fermi level in HSE06.", "HSE06's run for the gap ends with other moments than the ground state's: the net moment per formula unit goes from 0.70 to 1.06 μB.", "The remaining notes are on the crystal's structure and ground state.", "The magnetic order is undecided, since the lowest states are too close to rank with confidence."]}, "run_times": {"this_property": ["HSE06 single point with band energies, 2 runs (8 atoms, 144 k-points, bands at 7 k-points, spin-polarised): 54 to 93 s each on 16 vCPUs (Intel Xeon).", "PBEsol+U single point, 2 runs (8 atoms, 32 k-points, spin-polarised): 5 to 7 s each on 4 vCPUs (Intel Xeon).", "PBEsol+U search for the lowest filling of the orbitals (8 atoms, 32 k-points, spin-polarised, light settings): 8 s on 4 vCPUs (Intel Xeon).", "Together these used 41 vCPU-minutes."]}}